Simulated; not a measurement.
{"subject": "Diffusion of one W adatom on Ru(0001), with a full layer of H in fcc hollows", "series": ["Adatoms on Ru(0001), with a full layer of H in fcc hollows, in which the adatom changes"], "substrate": "The cell has Ru₆₄H₁₆ and one adatom, in 10.79 × 10.79 Å at 120°, and is 22.9 Å high. The slab was cut from the bulk crystal, with 4 atomic layers. The lowest 2 are held at the bulk's places. Its lattice constants are r²SCAN+rVV10's. The clean slab was relaxed in each semilocal method, also from one random shake, which found nothing lower by over 0.02 eV.", "method": {"r²SCAN+rVV10": "Plane-wave PAW in the DFT code, with a cutoff of 510 eV (the middle of a smooth one), 3 × 3 k-points centred on Γ, Gaussian smearing of 0.15 eV extrapolated to zero, and a dipole correction. Sites and saddles were run without spin, unless a test of each found a lower magnetic state. Each site and saddle is converged to 0.03 eV/Å on DFT's own forces, and each saddle's DFT curvature along its path is negative or nearly zero, unless a doubt says otherwise. Forces had an SCF tolerance of 1e-6 eV an atom, which is looser than the default. Each energy had the default, and the program's search for lower electronic states.", "rev-vdW-DF2": "Converged in the same way in the same cell, with a cutoff of 510 eV. Its points began at r²SCAN+rVV10's, and it had no search of its own for other sites or paths.", "RPBE": "Converged in the same way in the same cell, with a cutoff of 510 eV. Its points began at r²SCAN+rVV10's, and it had no search of its own for other sites or paths.", "search": "The learned potential PET-MAD-S v1.6.0, corrected to this case's 164 r²SCAN+rVV10 points, proposed the structures. From 6 unlike places it found 19 sites and traced 69 paths between sites. Exchange with the surface's atoms isn't covered. Every energy here is DFT's, but which sites a saddle joins, and the stability of each point in other directions, rest on that corrected potential. Two uncorrected potentials also relaxed starts on and between the surface's caps, and gave no new low site.", "left_out": "The energies have no zero-point or thermal part, and no spin–orbit coupling. The cell is neutral, and the surface has no defects but those named."}, "known_errors": ["Against 87 measured barriers on flat faces, mostly of metals, r²SCAN+rVV10's median error is 26% (0.08 eV), more often too high than too low, which misses our mark of 20%. Between cases that share an adatom or a substrate and differ by over 0.1 eV, it has the right order in 169 of 186 pairs, with a mean error of 47% of the mean difference. The measurements have errors too, and those of different laboratories sometimes differ severalfold. Only 9 of them aren't on metals (Ge(001), Si(001), TiO2(110), graphene), and there the median error is 31% (0.09 eV), or 26% in PBEsol.", "Against 26 measured adsorption energies of metal atoms, nearly all on metals, r²SCAN+rVV10's median error is 26% (0.53 eV; always guessing the measured median gives 15%), and it binds too strongly in 21. That misses our mark of 10%.", "A harder search from other starts, begun on another potential, was made for 19 random cases of this sort (4 slower ones, on the less symmetric faces above all, had not ended, and may do worse). It changed 1 of 18 barriers by over 0.03 eV (+0.12 eV), and 3 more had a value in only one of the searches. Rearranged structures are only met by chance, and it met one over 0.1 eV below the usual search's lowest in 4 of those cases. In one its lowest site was 0.1 eV (3%) lower.", "Thicker or wider slabs of this sort weren't tried with an adatom."], "meanings": "An adsorption energy is from the clean slab and the free atom, and is negative where the atom binds. A barrier for hopping is the highest saddle on the lowest route that was found from the adatom's lowest site to a copy of it, less that site's energy. A structure counts as rearranged, and not as a site, if an atom of the slab has left its place, or if the adatom lies over 2 Å below where it would touch the slab from above (by covalent radii). Hydrogen isn't counted in that height, and at a site the hydrogens may have turned, and one may have left its atom, by up to 4.2 Å.", "doubts": ["Some of these results are doubtful; see the notes after them."], "energies_eV": {"adsorption energy": {"r²SCAN+rVV10": -4.942, "rev-vdW-DF2": -5.509, "RPBE": -4.515}, "adsorption energy in the rearranged structure": {"r²SCAN+rVV10": -5.394}}, "not_found": ["The barrier for hopping in the easiest direction isn't given in r²SCAN+rVV10, rev-vdW-DF2 and RPBE, as r²SCAN+rVV10's lowest route runs below the site from which it starts, by 0.24 eV on the corrected potential, so the atom may be trapped on the way. That route's top lies 0.86, 0.89 and 0.93 eV above the site."], "agreement_between_methods": ["The adsorption energy spans 0.994 eV among these 3 methods, or 20% of their mean size.", "They agree on the sign of each energy that more than one of them gives."], "sites_and_saddles_in_r²SCAN+rVV10": {"lowest site": {"nearest_neighbours_A": "1 H at 1.77, 3 Ru at 2.35", "height_over_the_clean_slab's_outermost_atom_A": 0.76, "most_displaced_atom_of_the_slab": "H, by 2.54 Å, with its neighbours 1 W at 1.77 Å", "adatom's_Bader_charge_e": 1.12, "adatom's_Hirshfeld_moment_muB": 0.0, "change_in_the_work_function_eV": 0.09, "atoms_around_the_adatom_A": "W 0.00 0.00 0.00; H -0.01 -0.02 1.77; Ru 0.00 -1.63 -1.68; Ru 1.42 0.82 -1.68; Ru -1.42 0.82 -1.68; H 1.36 -2.39 -0.71; H 2.75 0.02 -0.71; H -1.37 -2.39 -0.71; H -2.75 0.02 -0.71; H 1.39 2.38 -0.71; H -1.39 2.38 -0.71; Ru 2.72 -1.57 -1.78; Ru -2.72 -1.57 -1.78; Ru 0.00 3.14 -1.78; Ru 1.34 -0.77 -3.90; Ru -1.34 -0.77 -3.90; Ru 0.00 1.55 -3.90"}, "saddle of the hop, whose barrier isn't given": {"energy_over_the_lowest_site_eV": 0.865, "nearest_neighbours_A": "1 H at 1.76, 1 Ru at 2.28, 1 Ru at 2.39, 1 Ru at 2.43", "height_over_the_clean_slab's_outermost_atom_A": 0.76, "most_displaced_atom_of_the_slab": "H, by 2.75 Å, with its neighbours 1 W at 1.76 Å", "adatom's_Bader_charge_e": 1.03, "adatom's_Hirshfeld_moment_muB": 0.0, "change_in_the_work_function_eV": 0.06, "adatom's_rough_share_of_the_motion_along_the_path": 0.0, "atoms_around_the_adatom_A": "W 0.00 0.00 0.00; H -0.35 -0.30 1.70; Ru -1.37 -0.75 -1.67; Ru 1.49 -0.84 -1.68; Ru -0.02 1.79 -1.65; H 1.40 0.86 -1.83; H -1.26 0.83 -2.71; H -2.69 -1.49 -0.67; H 2.79 -1.48 -0.65; H 0.05 3.25 -0.63; Ru 0.05 -3.01 -1.81; Ru -2.69 1.69 -1.78; Ru 2.85 1.72 -1.79; Ru 0.07 0.08 -3.92; H -1.30 -3.79 -0.76; H 1.40 -3.80 -0.76; H -3.99 0.86 -0.74"}, "other site 1": {"energy_over_the_lowest_site_eV": 0.556, "nearest_neighbours_A": "1 H at 1.77, 2 Ru at 2.34, 1 Ru at 2.39", "height_over_the_clean_slab's_outermost_atom_A": 0.77, "most_displaced_atom_of_the_slab": "H, by 2.84 Å, with its neighbours 1 W at 1.77 Å", "adatom's_Bader_charge_e": 1.02, "adatom's_Hirshfeld_moment_muB": 0.0, "change_in_the_work_function_eV": 0.12, "atoms_around_the_adatom_A": "W 0.00 0.00 0.00; H 0.16 0.09 1.76; Ru 1.38 -0.85 -1.69; Ru -0.05 1.62 -1.69; Ru -1.50 -0.86 -1.65; H -1.39 0.71 -2.68; H -0.08 -1.56 -2.68; H 2.65 -1.62 -0.67; H -0.08 3.10 -0.67; H -2.79 -1.61 -0.66; Ru 2.61 1.51 -1.81; Ru -2.82 1.54 -1.78; Ru -0.08 -3.21 -1.78; Ru -0.05 -0.03 -3.94; H 2.62 3.07 -0.77; H 3.96 0.73 -0.77"}, "other site 2": {"energy_over_the_lowest_site_eV": 0.767, "nearest_neighbours_A": "1 H at 1.84, 1 Ru at 2.28, 1 Ru at 2.29, 1 Ru at 2.44", "height_over_the_clean_slab's_outermost_atom_A": 0.77, "most_displaced_atom_of_the_slab": "H, by 1.96 Å, with its neighbours 1 Ru at 1.88, 1 Ru at 1.93, 1 Ru at 1.94, 1 Ru at 1.98, 2 Ru at 1.99 Å", "adatom's_Bader_charge_e": 0.75, "adatom's_Hirshfeld_moment_muB": 0.0, "change_in_the_work_function_eV": -0.79, "atoms_around_the_adatom_A": "W 0.00 0.00 0.00; H -0.11 1.82 0.20; Ru 1.40 -0.60 -1.69; Ru -1.47 -0.61 -1.65; Ru -0.02 1.85 -1.59; H -0.05 -1.34 -2.73; H 2.71 -1.37 -0.69; H -1.36 1.01 -2.66; H -2.80 -1.36 -0.67; Ru -0.05 -2.95 -1.77; H -0.04 3.54 -0.72; Ru 2.66 1.77 -1.82; Ru -2.82 1.80 -1.79; Ru -0.03 0.23 -3.93; H 1.30 -3.67 -0.74; H -1.40 -3.67 -0.74; H 4.00 0.98 -0.76"}, "rearranged structure": {"energy_over_the_lowest_site_eV": -0.452, "nearest_neighbours_A": "1 H at 1.75, 1 H at 1.84, 1 H at 2.11, 1 Ru at 2.25, 1 Ru at 2.35, 1 Ru at 2.68", "height_over_the_clean_slab's_outermost_atom_A": 0.82, "most_displaced_atom_of_the_slab": "H, by 2.17 Å, with its neighbours 1 W at 1.75 Å", "adatom's_Bader_charge_e": 1.15, "adatom's_Hirshfeld_moment_muB": 0.0, "change_in_the_work_function_eV": -0.19, "atoms_around_the_adatom_A": "W 0.00 0.00 0.00; H -0.26 -1.12 1.32; H -0.42 1.79 -0.04; H 1.55 1.21 -0.76; Ru -1.32 -0.41 -1.78; Ru 1.51 -0.41 -1.75; Ru 0.08 2.03 -1.75; H -2.64 -1.15 -0.76; H 2.84 -1.17 -0.76; Ru 0.10 -2.69 -1.85; H 0.12 3.63 -0.81; H -1.24 -3.47 -0.81; Ru -2.61 1.98 -1.88; H 1.44 -3.47 -0.81; Ru 2.83 2.00 -1.86; Ru 0.10 0.42 -3.96; Ru -2.61 -2.71 -1.85; H -3.94 1.19 -0.81"}}, "clean_surface": {"work_function_eV": {"r²SCAN+rVV10": 5.06, "rev-vdW-DF2": 5.17, "RPBE": 4.83}, "top_layer's_d_band_centre_from_the_Fermi_level_eV": {"r²SCAN+rVV10": {"Ru": -1.83}}}, "free_atom": {"moment_muB": {"r²SCAN+rVV10": 6.0, "rev-vdW-DF2": 6.0, "RPBE": 6.0}, "note": "Each is that method's lowest state, while the real atom has 4 unpaired electrons (by ASE's table)."}, "notes_on_the_results": {"doubts": ["r²SCAN+rVV10 converged on a lower minimum than the one given, which the search's last paths don't include, so it may have missed a lower site.", "The search met a structure in which the atom has gone beneath the surface, or displaced or reacted with its atoms, and which is 0.45 eV lower in r²SCAN+rVV10. So any barriers are those of a metastable adatom, and the barrier to that structure, which wasn't calculated, may be lower.", "In r²SCAN+rVV10 a path between sites that is lower than the hop leads down into a rearranged structure, on the corrected potential. It wasn't counted as a hop, so the atom may well sink or react before it hops, and no rates are given.", "At the lowest site one Ru–H bond has gone from 1.87 to 3.81 Å, with that H 1.77 Å from the adatom. So the adsorption energy includes a partial or whole reaction with the surface, and a hop may break and remake such bonds."]}, "run_times": ["r²SCAN+rVV10 relaxation of a clean slab (80 atoms): 441 s on 16 vCPUs (AMD EPYC).", "search for sites and paths on the learned potential PET-MAD-S v1.6.0 (81 atoms): 2,952 s on 8 vCPUs (AMD EPYC).", "r²SCAN+rVV10 single points that steer the search in the DFT code, 35 runs (81 atoms): 61 to 826 s each on 16 vCPUs (AMD EPYC, AMD EPYC 9755, Intel Xeon, Intel Xeon 6975P-C).", "search for sites and paths on the learned potential PET-MAD-S v1.6.0, corrected to the DFT points so far, 8 runs (81 atoms): 415 to 5,947 s each on 16 vCPUs (AMD EPYC, Intel Xeon).", "r²SCAN+rVV10 points that settle a minimum, and its search for lower states, in the DFT code, 12 runs (81 atoms): 704 to 2,018 s each on 16 vCPUs (AMD EPYC, AMD EPYC 9755, Intel Xeon).", "r²SCAN+rVV10 points that settle a saddle, and its search for lower states, in the DFT code, 6 runs (81 atoms): 354 to 1,930 s each on 16 vCPUs (AMD EPYC, AMD EPYC 9755, Intel Xeon, Intel Xeon 6975P-C).", "search for sites and paths on the learned potential PET-MAD-S v1.6.0, corrected to the DFT points so far (81 atoms): 6,944 s on 8 vCPUs (Intel Xeon).", "search for sites between the caps, on the learned potential PET-MAD-S v1.6.0 (81 atoms): 110 s on 16 vCPUs (AMD EPYC).", "search for sites between the caps, on the learned potential PET-OMat-S v1.0.0 (81 atoms): 66 s on 16 vCPUs (AMD EPYC).", "r²SCAN+rVV10 single point of a clean slab, with the search for lower states, in the DFT code (80 atoms): 426 s on 16 vCPUs (AMD EPYC).", "r²SCAN+rVV10 states of a free atom in the DFT code (1 atoms): 32 s on 8 vCPUs (AMD EPYC).", "rev-vdW-DF2 relaxation of a clean slab, 2 runs (80 atoms): 35 to 281 s each on 16 vCPUs (AMD EPYC).", "rev-vdW-DF2 single point of a clean slab, with the search for lower states, in the DFT code (80 atoms): 289 s on 16 vCPUs (AMD EPYC).", "rev-vdW-DF2 states of a free atom in the DFT code (1 atoms): 27 s on 8 vCPUs (AMD EPYC).", "rev-vdW-DF2 points that settle a minimum, and its search for lower states, in the DFT code (81 atoms): 446 s on 16 vCPUs (Intel Xeon).", "rev-vdW-DF2 points that settle a saddle, and its search for lower states, in the DFT code, 2 runs (81 atoms): 423 to 745 s each on 16 vCPUs (AMD EPYC, Intel Xeon).", "RPBE relaxation of a clean slab, 2 runs (80 atoms): 30 to 266 s each on 16 vCPUs (AMD EPYC).", "RPBE single point of a clean slab, with the search for lower states, in the DFT code (80 atoms): 233 s on 16 vCPUs (AMD EPYC).", "RPBE states of a free atom in the DFT code (1 atoms): 16 s on 8 vCPUs (AMD EPYC).", "RPBE points that settle a minimum, and its search for lower states, in the DFT code (81 atoms): 1,178 s on 16 vCPUs (Intel Xeon).", "RPBE points that settle a saddle, and its search for lower states, in the DFT code, 2 runs (81 atoms): 440 to 922 s each on 16 vCPUs (Intel Xeon)."]}